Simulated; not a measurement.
{"molecule": "AlH(iBu)", "what": "The cross section and rate for the ionisation of hydrido(isobutyl)aluminium by electrons, with its polarisability, in the gas", "formula": "C4H10Al", "ligands": {"iBu": "isobutyl"}, "about": "Each species is calculated as one molecule in vacuum, in its lowest form found. Molecules are chosen to fill series, and some have never been made.", "series": ["The ions of Al(iBu)X, in the gas", "The ions of AlHX, in the gas", "The ions of AlHₙ(iBu), in the gas", "The ions of AlH₂₋ₙ(iBu)ₙ, in the gas"], "method": {"structure": "The lowest form found of the neutral, a doublet, from starts that the learned potential OrbMol-v2 proposed. It was relaxed in ωB97X-D3(BJ), in PySCF.", "cross_section": "The binary-encounter-Bethe (BEB) model of Kim and Rudd (Phys. Rev. A 50, 3954), a formula with no fitted constant, on the binding and kinetic energies of Hartree–Fock orbitals from PySCF 2.15.1. Those are in def2-TZVP. The level with the largest share (97%) of the orbital that ωB97X-D3(BJ)'s ion lacks is moved to ωB97M-V's vertical ionisation energy, as is any that lies above that, and the others keep Hartree–Fock's energies, which are often too deep. The rates depend strongly on those levels, so they're rougher than the peak. It's the total over all the ions that a collision gives, but leaves out excitation followed by autoionisation. Orbitals of like energies are listed together. Atoms beyond Ne have that basis uncontracted, and SBKJC core potentials, after Huo and Kim (Chem. Phys. Lett. 319, 576). Ionisation from those cores is left out.", "on_G₀W₀'s_levels": "The same sum, on ωB97X-D3(BJ)'s orbitals in that basis, with their binding energies from PySCF's G₀W₀ (density-fitted, by analytic continuation), and with no level moved. Each estimates a band of the photoelectron spectrum, without spin–orbit coupling, though beyond about 20 eV a real band often breaks up into satellites. Levels that DFT puts deeper than 40 eV only keep DFT's energies, and are marked so. A level's make-up is Löwdin's, in the free atoms' orbitals. Each spin has levels of its own, which only roughly stand for the ion's multiplets.", "dipole_and_polarisability": "ωB97M-V without its VV10 term, in PySCF, with all electrons in x2c-TZVPPall and diffuse functions. The polarisability is the electronic part alone, from the dipole in small static fields."}, "checks_against_measurements": ["On 13 measured peak cross sections of main-group molecules (etchants, CO2 and halides of Si, Ga, Ge and Sn), BEB on Hartree–Fock's levels is off by a mean of 1.54 Å² (20.6%), and it misses the limits that were set beforehand (20% in values, 50% in their differences, and 85% of those with the right sign). Its mean signed error is -9.8%, and its largest is 3.71 Å². Its differences between related molecules are 38% off, and 10 of the 11 that are clearly not zero have the right sign. On those 13, BEB on G₀W₀'s levels is off by 22.7%, and misses the limits too. On 7 more (alcohols, oxides of nitrogen and C2H2), which are too few to judge, the two are off by 12.5% and 20.6%, or 16.1% and 19.5% with a rough value for SiMe4.", "The rates, and the cross sections away from the peak, aren't checked.", "On 240 measured photoelectron bands up to 20 eV, of 50 small closed-shell molecules with no metal (matched in order), G₀W₀ is off by a mean of 0.24 eV (1.6%) and at most 1.0 eV, which passes the limit of 3% that was set beforehand. On 58 measured first bands of closed shells, many with heavy atoms, G₀W₀ is off by a mean of 0.15 eV (1.3%) and at most 0.5 eV, which passes the limit of 3% that was set beforehand. Radicals' aren't checked.", "On 16 measured polarisabilities (of hydrides, halides, three metallocenes and OsO4), ωB97M-V is off by a mean of 0.31 Å³ (3.6%), which passes the limit of 6% that was set beforehand, as do its trends. It had no case like this one, so this counts as unchecked."], "vertical_ionisation_energy_eV": {"ωB97M-V": 6.96, "PBE0-D3(BJ)": 7.15, "r²SCAN-D4": 7.18, "B2GP-PLYP-D3(BJ)": 7.07, "CCSD(T)": 7.1}, "Hartree–Fock_orbitals_[binding_eV,kinetic_eV,electrons]": [[7.7, 13.2, 1, "moved to the ionisation energy"], [10.2, 23.2, 1], [10.9, 23.1, 1], [12.4, 30.3, 1], [12.6, 33.8, 3], [13.1, 26.0, 2], [13.6, 19.8, 1], [13.8, 27.9, 2], [14.3, 14.2, 1], [14.6, 26.6, 2], [16.0, 25.5, 4], [17.1, 23.8, 2], [20.6, 32.7, 2], [24.8, 34.1, 2], [25.2, 34.7, 2], [29.3, 34.4, 2], [305.2, 435.9, 8]], "BEB_cross_section_Å²": {"8 eV": 0.272, "10 eV": 0.771, "12 eV": 1.37, "15 eV": 2.89, "20 eV": 6.28, "30 eV": 10.9, "50 eV": 14.3, "70 eV": 14.7, "100 eV": 14.0, "200 eV": 10.7, "500 eV": 6.12, "1000 eV": 3.67}, "its_peak": {"eV": 66, "Å²": 14.7}, "BEB_rate_coefficient_for_Maxwellian_electrons_m³_per_s": {"kT = 2 eV": {"value": 9.4e-16, "with_the_methods'_highest_and_lowest_ionisation_energies": [8.3e-16, 9.4e-16]}, "kT = 3 eV": {"value": 5e-15, "with_the_methods'_highest_and_lowest_ionisation_energies": [4.6e-15, 5e-15]}, "kT = 5 eV": {"value": 2.5e-14, "with_the_methods'_highest_and_lowest_ionisation_energies": [2.4e-14, 2.5e-14]}, "kT = 10 eV": {"value": 1.1e-13, "with_the_methods'_highest_and_lowest_ionisation_energies": [1.1e-13, 1.1e-13]}}, "on_G₀W₀'s_levels": {"G₀W₀_levels_[binding_eV,kinetic_eV,electrons,make-up]": [[7.4, 13.7, 1, "52% Al 3p, 23% Al 3s"], [9.8, 23.7, 1, "47% C 2p, 29% H 1s"], [10.3, 23.5, 1, "44% C 2p, 32% H 1s"], [11.8, 34.1, 4, "72% C 2p, 23% H 1s"], [12.4, 27.4, 2, "49% C 2p, 44% H 1s"], [12.9, 16.3, 1, "34% C 2p, 32% H 1s"], [13.1, 28.6, 2, "57% C 2p, 42% H 1s"], [13.5, 14.3, 1, "36% Al 3s, 34% H 1s"], [13.8, 27.2, 2, "60% C 2p, 38% H 1s"], [15.0, 26.0, 4, "68% C 2p, 27% H 1s"], [15.9, 24.3, 2, "70% C 2p, 25% H 1s"], [18.6, 33.3, 2, "35% C 2p, 32% H 1s"], [21.7, 34.8, 2, "48% C 2s, 28% H 1s"], [22.4, 35.6, 2, "48% C 2s, 34% H 1s"], [25.3, 35.1, 2, "64% C 2s, 21% H 1s"], [279.3, 435.5, 8, "99% C 1s", "DFT's"]], "BEB_cross_section_Å²": {"8 eV": 0.119, "10 eV": 0.564, "12 eV": 1.25, "15 eV": 3.21, "20 eV": 7.09, "30 eV": 12.2, "50 eV": 15.7, "70 eV": 16.1, "100 eV": 15.2, "200 eV": 11.6, "500 eV": 6.59, "1000 eV": 3.94}, "its_peak": {"eV": 65, "Å²": 16.1}, "BEB_rate_coefficient_for_Maxwellian_electrons_m³_per_s": {"kT = 2 eV": 8e-16, "kT = 3 eV": 4.9e-15, "kT = 5 eV": 2.7e-14, "kT = 10 eV": 1.3e-13}, "agreement": "Its first level, at 7.44 eV, is 7% above ωB97M-V's vertical ionisation energy. Its peak is 9% above that on Hartree–Fock's levels, and its rate at kT = 3 eV is 1% below theirs."}, "in_ωB97M-V": {"dipole_moment_D": 1.07, "mean_polarisability_Å³": 13.7}, "atoms_in_ωB97X-D3(BJ)_Å": "Al 0.000 0.000 0.000; H -0.489 0.308 1.503; C -0.538 0.238 -3.393; C 0.330 1.296 -2.708; C 1.812 0.920 -2.783; C -0.112 1.518 -1.254; H -0.424 -0.741 -2.894; H -0.256 0.106 -4.450; H -1.605 0.511 -3.358; H 0.200 2.244 -3.265; H 2.150 0.805 -3.826; H 2.445 1.684 -2.304; H 1.995 -0.041 -2.267; H -1.165 1.863 -1.214; H 0.474 2.335 -0.788", "run_times": ["ωB97X-D3(BJ) relaxations of a neutral species, with its vibrations, and its single points in four functionals and with spin–orbit coupling, and its ions at that structure, its Hartree–Fock orbitals and its dipole in small fields, in PySCF (15 atoms): 657 s on 4 vCPUs (Intel Xeon).", "ωB97X-D3(BJ) single points of a neutral and its cation, with the neutral's Hartree–Fock orbitals and G0W0 levels, in PySCF (15 atoms): 86 s on 4 vCPUs (AMD EPYC)."]}